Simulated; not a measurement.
{"formula": "La2PtZn3Ga4", "space_group": "P-4m2", "property": "relaxed structure and formation energy", "method": {"name": "r²SCAN", "program": "dft", "known_error": "On alloys and other crystals with few anions or none in our tests, it missed measured formation enthalpies by 0.05 eV per atom and volumes by 1.5% on average. Its competing phases and elements may have used any of our builds. Put on one zero, their energies agreed within 0.13 meV per atom in nine of ten, but about one magnetic run in fifty ended in another state."}, "notes": ["A learned potential took the relaxation's first steps, and DFT finished it. No distortion of lower symmetry was looked for, except any that an order of spins or orbitals brings, so the crystal may be unstable against one.", "The values with spin–orbit coupling rest on a further run, with no atom moved. All the others leave it out.", "The hull is built from a list of measured and predicted phases of these elements, in the same method. Most of those were relaxed by a learned potential and then loosely by DFT, which in a few left the potential's cell as it was.", "In our tests the cohesive energies of 22 transition metals missed by 0.4 eV per atom on average, and a compound carries its elements' errors in proportion.", "The states at the Fermi level are averaged over about 0.1 eV.", "A label such as Zn1 counts that element's sites, in the structure's order.", "The formation energy is relative to double hcp La, fcc Pt, hcp Zn and α-Ga.", "Our list of phases has no other structure of this formula, so none was compared."], "structure": {"cell": {"a": 4.314, "c": 10.478}, "sites": [["La", "2g", 0, 0.5, 0.2476], ["Pt", "1a", 0, 0, 0], ["Zn", "1b", 0.5, 0.5, 0], ["Zn", "2g", 0, 0.5, 0.6332], ["Ga", "1c", 0.5, 0.5, 0.5], ["Ga", "1d", 0, 0, 0.5], ["Ga", "2g", 0, 0.5, 0.8715]], "relaxed_in": "r²SCAN", "before_relaxation": {"source": "a calculated one from the Alexandria database", "space_group": "P-4m2", "cell": {"a": 4.331, "c": 10.617}, "sites": [["La", "2g", 0, 0.5, 0.2477], ["Pt", "1a", 0, 0, 0], ["Zn", "1b", 0.5, 0.5, 0], ["Zn", "2g", 0, 0.5, 0.6336], ["Ga", "1c", 0.5, 0.5, 0.5], ["Ga", "1d", 0, 0, 0.5], ["Ga", "2g", 0, 0.5, 0.8698]]}}, "values": {"formation_energy_eV_per_atom": -0.677, "energy_above_hull_meV_per_atom": 44, "cohesive_energy_eV_per_atom": 3.61, "band_gap_eV": 0.0, "states_at_fermi_level_per_eV_per_atom": 0.38, "unenhanced_sommerfeld_coefficient_mJ_per_K2_per_mol_of_atoms": 0.9, "density_g_per_cm3": 8.07, "volume_Å3_per_atom": 19.5, "magnetic_order": "none", "formation_energy_with_spin_orbit_eV_per_atom": -0.673, "band_gap_with_spin_orbit_eV": 0.0, "states_at_fermi_level_with_spin_orbit_per_eV_per_atom": 0.38, "dimensions_of_bonding": 3, "is_polar": false, "nearest_neighbours_Å": {"Zn–Ga": 2.5, "Pt–Ga": 2.54, "La–Ga": 3.3}, "neighbours": {"La": "8 Ga (4 at 3.30 and 4 at 3.41 Å), 6 Zn (4 at 3.30 and 2 at 3.37 Å) and 2 Pt at 3.37 Å", "Pt": "4 Ga at 2.54 Å, 4 Zn at 3.05 Å and 4 La at 3.37 Å [distorted cuboctahedron]", "Zn1": "4 Ga at 2.54 Å, 4 Pt at 3.05 Å and 4 La at 3.37 Å [distorted cuboctahedron]", "Zn2": "5 Ga (1 at 2.50 and 4 at 2.57 Å) and 4 La at 3.30 Å", "Ga1 and Ga2": "4 Zn at 2.57 Å, 4 Ga at 3.05 Å and 4 La at 3.41 Å [distorted cuboctahedron]", "Ga3": "3 Zn (1 at 2.50 and 2 at 2.54 Å), 2 Pt at 2.54 Å and 4 La at 3.30 Å"}, "lowest_mixture_of_other_formulas": [{"formula": "LaZn2Ga2", "space_group": "I4/mmm", "share_of_atoms": 0.65, "formation_energy_eV_per_atom": -0.59, "structure_is_from": "Alexandria"}, {"formula": "La2Pt3Ga5", "space_group": "Ibam", "share_of_atoms": 0.2, "formation_energy_eV_per_atom": -1.019, "structure_is_from": "Alexandria"}, {"formula": "LaPtGa2", "space_group": "Cmcm", "share_of_atoms": 0.08, "formation_energy_eV_per_atom": -1.013, "structure_is_by_analogy": true}, {"formula": "LaPt2Zn4", "space_group": "P4_2/mnm", "share_of_atoms": 0.07, "formation_energy_eV_per_atom": -0.74, "structure_is_from": "Alexandria"}], "energy_above_that_mixture_meV_per_atom": 44}, "notes_on_the_results": {"notes": ["No lower state came from starting with parallel or opposed spins."]}, "run_times": {"relaxation_and_ground_state": ["The learned potential PET-MAD, first guess at the structure, which DFT may not use (10 atoms): 12 s on 4 vCPUs (AMD EPYC).", "r²SCAN single point, 8 runs (10 atoms): from 12 s (196 k-points, light settings) to 24 s (432 k-points) on 4 vCPUs (AMD EPYC), summing to 2.5 min.", "r²SCAN single point, 4 runs (20 atoms, spin-polarised, light settings): from 18 s (98 k-points) to 21 s (96 k-points) on 16 vCPUs (AMD EPYC), summing to 77 s.", "r²SCAN relaxation (10 atoms, 196 k-points, 5 steps): 25 s on 4 vCPUs (AMD EPYC).", "r²SCAN relaxation (10 atoms, 432 k-points, 5 steps): 16 s on 16 vCPUs (AMD EPYC).", "r²SCAN single point with band energies (10 atoms, 256 k-points, bands at 115 k-points): 12 s on 16 vCPUs (AMD EPYC).", "r²SCAN single point with density of states (10 atoms, 147 k-points, 1,176-point k-mesh for the density of states): 16 s on 16 vCPUs (AMD EPYC).", "r²SCAN+SOC single point with density of states (10 atoms, 147 k-points, 1,176-point k-mesh for the density of states): 40 s on 16 vCPUs (AMD EPYC).", "Together these used 56 vCPU-minutes."]}}